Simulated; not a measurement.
{"formula": "Ni4GeSi3", "space_group": "P2_1/m", "property": "dilute substitutional solute", "of": {"solute": "As"}, "method": {"name": "r²SCAN supercell, relaxed in a fixed cell and corrected for its strain", "program": "dft", "known_error": "In pure non-magnetic metals, plain r²SCAN missed 22 measured heats of solution by 0.13 eV on average and up to 0.5, 32 changes of volume by 0.6 Å³ and up to 3.8, with transition metals' the worst, and 18 bindings with a vacancy by 0.07 eV and up to 0.2, and all three heats at saturation were 0.3 to 0.7 eV too high; no compound was checked."}, "notes": ["One atom of As took the place of one of Ge or Si or Ni in a supercell of 96 atoms that repeats every 10.4 Å, and the atoms were relaxed in the fixed cell. Each of eight unlike sites was calculated.", "No site between the atoms was calculated. Each relaxation kept its starting symmetry, so a lower form with less would have been missed. Zero-point motion and the entropy of vibrations are left out.", "An element's sites are numbered in the order in which the structure lists them."], "structure": {"cell": {"a": 5.175, "b": 3.358, "c": 11.275, "beta": 90.07}, "sites": [["Ni", "2e", 0.0057, 0.25, 0.0925], ["Ni", "2e", 0.0125, 0.25, 0.592], ["Ni", "2e", 0.4964, 0.25, 0.6533], ["Ni", "2e", 0.5126, 0.25, 0.1521], ["Ge", "2e", 0.1838, 0.25, 0.2921], ["Si", "2e", 0.183, 0.25, 0.7939], ["Si", "2e", 0.6801, 0.25, 0.9586], ["Si", "2e", 0.6818, 0.25, 0.4604]], "relaxed_in": "r²SCAN", "starting_structure": "an ordered model of a disordered alloy, made by putting other elements into a structure from the Materials Project or the Crystallography Open Database and relaxing it with the learned potential PET-OMat"}, "values": {"replaces": "Ge", "heat_of_solution_from_its_element_eV": 0.19, "chemical_potential_of_the_replaced_atom_for_that_heat_from_its_element_eV": 0.0, "heat_of_solution_at_saturation_eV": 0.31, "change_of_volume_Å3_per_solute_atom": 0.8}, "ground_state": {"method": "r²SCAN", "program": "dft", "energy_above_hull_meV_per_atom": 23, "magnetic_order": "none"}, "notes_on_the_results": {"notes": ["Its heat of solution on Ge is 0.19 eV, counted from black As (space group Cmce, not its usual form). That is for the growth of the host that favours the solute most, with a chemical potential, counted from the element at 0 K, of 0.00 eV for Ge, in equilibrium with solid Ni₂Si from the Materials Project and solid NiSi from the Materials Project. It would be 0.28 eV on Si1, 0.35 eV on Si2, 0.36 eV on Si3, 2.89 eV on Ni3, 2.98 eV on Ni4, 3.10 eV on Ni1 and 3.17 eV on Ni2, in the growth that favours each. At saturation the heat on Ge is 0.31 eV, with chemical potentials, counted from the elements at 0 K, of −0.12 eV for As and 0.00 eV for Ge, in equilibrium with solid Ni₂Si from the Materials Project, solid NiSi from the Materials Project and solid GeAs from the Materials Project. The higher that is, the less dissolves. The host lies 23 meV per atom above its competing phases, which set the chemical potentials. Its own atoms' are on average that much higher, and one element's may be several times that, which would shift the heats.", "Relaxing moves the nearest atoms: 6 Ni by 0.01 Å inwards on average; 2 Si by 0.03 Å outwards on average. By the cell's stress and the host's bulk modulus, each atom of As would swell the crystal by 0.8 Å³, or 7% of a mean atom's volume. No moment was put on the solute."]}, "run_times": {"this_property": ["Choice of a supercell: 2 s on 16 vCPUs (Intel Xeon).", "r²SCAN single point, 19 runs: from 26 s (16 atoms, 864 k-points) to 9.5 min (96 atoms, 144 k-points) on 16 vCPUs (AMD EPYC), summing to 1.7 h.", "r²SCAN relaxation in a fixed cell, 16 runs (96 atoms, 3×3×3 k-mesh): from 2.4 min (4 steps) to 4.8 min (6 steps) on 16 vCPUs (AMD EPYC), summing to 49 min.", "Together these used 41 vCPU-hours.", "Its runs, timed or not, include those on the perfect crystal, but not any shared ones behind its elements' energies and its competing phases."]}}